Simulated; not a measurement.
{"formula": "Mg5Rh4Pt", "space_group": "P4/mmm", "property": "optical response and colour of a metal", "method": {"name": "r²SCAN", "program": "dft", "known_error": "In our tests on 21 metals, its reflectance near 633 nm missed the measured one by 4 percentage points in the median, but by 19 to 28 in copper, TiN and AuAl₂, and in an earlier test by 38 in VN."}, "notes": ["The spectrum is that of independent particles, without local fields or spin–orbit coupling. The free electrons' damping isn't calculated, but taken as 0.1 eV. The transitions between bands are smeared by 0.1 eV, and their lifetimes, which would smooth peaks and dips, are left out.", "A reflectance is a flat surface's at normal incidence, and the colour is that of its mirror reflection in daylight. They and ε are means over polarisations. The film is free-standing and has that mean ε, and the sunlight is AM1.5G. The sphere is far smaller than the wavelength, and a value for a range is a mean over photon energy.", "The lowest plasmon is taken as the first energy at which ε₁ rises through zero with an ε₂ under 2, or under 5 if that zero is sharp. The strongest peak of energy loss can lie far higher. Over 8 eV ε₁ often grazes zero, so the plasmon can be many eV wide, and another zero could have counted. Its energy hasn't been tested against measurement."], "structure": {"cell": {"a": 3.096, "c": 15.499}, "sites": [["Mg", "1a", 0, 0, 0], ["Mg", "2g", 0, 0, 0.198], ["Mg", "2g", 0, 0, 0.3958], ["Rh", "2h", 0.5, 0.5, 0.099], ["Rh", "2h", 0.5, 0.5, 0.2975], ["Pt", "1d", 0.5, 0.5, 0.5]], "relaxed_in": "r²SCAN", "starting_structure": "a calculated one from the Alexandria database"}, "values": {"unscreened_plasma_energy_of_free_electrons_eV": 6.13, "least_unscreened_plasma_energy_over_polarisations_eV": 5.05, "polarisation_of_plasmon_and_onset": "across c", "lowest_plasmon_eV": 15.37, "interband_onset_eV": null, "reflectance_percent": {"450 nm": 55, "550 nm": 59, "633 nm": 62, "650 nm": 63}, "permittivity_at_633_nm": {"ε1": -8.0, "ε2": 13}, "interband_ε2": {"0.5 eV": 80, "0.75 eV": 31, "1 eV": 22, "1.25 eV": 14, "1.5 eV": 12, "2 eV": 13, "3 eV": 8.0, "5 eV": 5.8}, "plasmonic_quality_−ε1/ε2_at_633_nm": 0.59, "colour_CIELAB": {"L*": 82, "a*": 1, "b*": 5, "C*": 5}, "sunlight_absorbed_by_an_opaque_piece_percent": 30, "daylight_through_a_10_nm_film_percent": 33, "width_of_hyperbolic_range_eV": 0.0, "absorption_of_a_small_sphere_in_water_um2_per_um3": {"400 to 700 nm": 25, "700 to 1350 nm": 5.1}, "mean_interband_ε2_from_800_to_2500_nm": 27}, "ground_state": {"method": "r²SCAN", "program": "dft", "energy_above_hull_meV_per_atom": 12, "magnetic_order": "none"}, "notes_on_the_results": {"notes": ["The free electrons' plasma energy is 6.13 eV (6.6 across c and 5.1 along c). The plasmon is given for light polarised across c, where the crystal conducts best. That polarisation's ε₁ first rises through zero at 7.00 eV, but with an ε₂ of 2.2 that is too damped to count as a plasmon. With such a loss a zero counts only if its width is under a fifth of its energy, and this one's width is 3.05 eV. The lowest zero that is sharp, or has little loss, is the plasmon at 15.37 eV.", "For light polarised across c, the ε₂ of the transitions between bands is already over 1 at 0.3 eV, the lowest energy that is looked at, so no onset is given. A clear window, in which it stays under 1 just above the plasmon, is looked for only where the plasmon lies under 5 eV.", "The absorption of a small sphere of it in water has no strong, clear peak between 0.5 and 5 eV, but rises to 75 μm² per μm³ by 5 eV. The sphere's plasmon needs ε₁ near −3.5 and a small ε₂."]}, "run_times": {"this_property": ["r²SCAN single point with independent-particle optics (10 atoms, 392 k-points, 141 bands, k·p interpolation between the k-points): 1.8 min on 4 vCPUs (AMD EPYC)."]}}